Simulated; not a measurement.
{"formula": "SiPF", "space_group": "P3m1", "property": "relaxed structure and formation energy", "method": {"name": "r²SCAN+rVV10", "program": "dft", "known_error": "On layered crystals in our tests, it missed measured formation enthalpies by 0.08 eV per atom and volumes by 1.9% on average; but in 131 F-rich crystals, r²SCAN+rVV10, mostly without a U, made every volume smaller than the measured one, by 6% on average. Its competing phases and elements may have used any of our builds. Put on one zero, their energies agreed within 0.13 meV per atom in nine of ten, but about one magnetic run in fifty ended in another state."}, "notes": ["A learned potential took the relaxation's first steps, and DFT finished it. No distortion of lower symmetry was looked for, except any that an order of spins or orbitals brings, so the crystal may be unstable against one.", "The hull is built from a list of measured and predicted phases of these elements, in the same method. Most of those were relaxed by a learned potential and then loosely by DFT, which in a few left the potential's cell as it was.", "Our list of phases has no other structure of this formula, so none was compared.", "The gap in r²SCAN+rVV10 is typically 20 to 30% too narrow, by our tests."], "values": {"formation_energy_eV_per_atom": -1.437, "energy_above_hull_meV_per_atom": 81, "cohesive_energy_eV_per_atom": 4.52, "band_gap_eV": 2.76, "gap_is_direct": false, "least_direct_gap_eV": 3.16, "density_g_per_cm3": 2.26, "volume_Å3_per_atom": 19.09, "magnetic_order": "none", "dimensions_of_bonding": 2, "is_polar": true, "nearest_neighbours_Å": {"Si–F": 1.6, "Si–P": 2.24}, "neighbours": {"Si": "1 F at 1.60 Å and 3 P at 2.24 Å [SiFP₃ tetrahedron, angles 103 to 115°]", "P": "3 Si at 2.24 Å", "F": "1 Si at 1.60 Å"}, "shortest_distances_of_other_pairs_Å": {"Si–Si": 3.51}, "lowest_mixture_of_other_formulas": [{"formula": "SiF4", "space_group": "I-43m", "share_of_atoms": 0.417, "formation_energy_eV_per_atom": -3.401, "structure_is_from": "the Materials Project"}, {"formula": "SiP", "space_group": "Cmc2_1", "share_of_atoms": 0.333, "formation_energy_eV_per_atom": -0.172, "structure_is_from": "the Materials Project"}, {"formula": "SiP2", "space_group": "Pa-3", "share_of_atoms": 0.25, "formation_energy_eV_per_atom": -0.172, "structure_is_from": "the Materials Project"}], "energy_above_that_mixture_meV_per_atom": 81}, "structure": {"cell": {"a": 3.514, "c": 5.354}, "sites": [["Si", "1a", 0, 0, 0], ["P", "1b", "1/3", "2/3", 0.1764], ["F", "1a", 0, 0, 0.7015]], "relaxed_in": "r²SCAN+rVV10", "before_relaxation": {"source": "a calculated one from the Alexandria database", "space_group": "P3m1", "cell": {"a": 3.535, "c": 5.831}, "sites": [["Si", "1a", 0, 0, 0], ["P", "1b", "1/3", "2/3", 0.1653], ["F", "1a", 0, 0, 0.7219]]}}, "notes_on_the_results": {"notes": ["Through its 3 P and 1 F, Si shares corners with 6 Si (Si–P–Si 103°).", "The strongest bonds, judged by their lengths, form layers, and the shortest contact between those is P–F at 3.47 Å.", "The formation energy is relative to diamond Si, black P (measured enthalpies usually start from red P or else from white P, which lies higher) and F₂ molecules.", "No moments survive from a start with parallel spins.", "The band gap is indirect, from H to M. The least direct gap lies at L."]}, "run_times": {"relaxation_and_ground_state": ["The learned potential PET-MAD, first guess at the structure, which DFT may not use (3 atoms): 16 s on 4 vCPUs (AMD EPYC).", "r²SCAN+rVV10 single point (3 atoms, 240 k-points, spin-polarised): 7 s on 4 vCPUs (AMD EPYC).", "r²SCAN+rVV10 relaxation, 2 runs (3 atoms): 8 s (756 k-points, 2 steps) and 10 s (240 k-points, 8 steps) on 4 vCPUs (AMD EPYC).", "r²SCAN+rVV10 single point with band energies, 3 runs (3 atoms, 240 k-points): from 6 s (bands at 43 k-points) to 7 s (bands at 140 k-points) on 4 vCPUs (AMD EPYC), summing to 19 s.", "Together these used 4.0 vCPU-minutes."]}}